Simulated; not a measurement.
{"formula": "FeAl3", "space_group": "P4_2/mnm", "property": "point defect", "of": {"defect": "Ga on Al's site", "site": ["Al", "4c", 0, 0.5, 0]}, "method": {"name": "r²SCAN supercell at one k-point, searched from several starting structures in PBEsol, corrected for its size, and set against HSE06's band edges", "program": "VASP 6.6.1, with our DFT code for the band edges and the permittivity, and pydefect 0.10.1 for the correction"}, "notes": ["An electron that might trap itself beside it wasn't sought. Only the nearest neighbours are listed, so longer bonds may be left out. HSE06 may make the gap of a non-magnetic compound of Fe far too wide, as it does pyrite's by over 1 eV, so levels may lie nearer one edge or both than is given. The edges' error also passes into the formation energies of charged states, and of those with a shallow or localised carrier.", "The remaining notes are on the crystal's structure and ground state.", "r²SCAN puts the magnetic metals Cr, Fe and Co too low in energy beside many of their compounds, so one that has been made can seem unstable, most of all where that element is among its competing phases.", "In an intermetallic compound, boride, carbide or silicide of a transition metal, the gap in r²SCAN can be too wide as well as too narrow."], "caution": "Some of these results are doubtful; see the notes after them.", "structure": {"cell": {"a": 6.239, "c": 6.265}, "sites": [["Fe", "4f", 0.1544, 0.1544, 0], ["Al", "4c", 0, 0.5, 0], ["Al", "8j", 0.344, 0.344, 0.2628]], "relaxed_in": "r²SCAN", "starting_structure": "a calculated one from the Alexandria database"}, "values": {"host_band_gap_eV": 0.66, "stable_charges": [0], "transition_levels": [], "formation_energy_with_fermi_level_at_valence_band_top_eV": {"0": -0.11}, "formation_energy_with_fermi_level_in_mid_gap_eV": -0.11, "growth_for_these_energies": {"favours_the_defect": "most", "chemical_potentials_from_elements_at_0_K_eV": {"Ga": 0.0, "Al": -0.15}, "in_equilibrium_with": ["the phases into which the crystal would decompose, in its place", "elemental Ga", "solid FeAl₂ (structure by analogy)", "solid Fe₄Al₁₃ from the Materials Project"]}}, "ground_state": {"method": "r²SCAN", "program": "our DFT code", "energy_above_hull_meV_per_atom": 19, "magnetic_order": "none"}, "notes_on_the_results": {"notes": ["Its formation energy is below zero at every Fermi level, so either the crystal takes up this defect in bulk, or a competing phase that would limit it isn't listed.", "Charges from +2 to −2 were calculated, in a supercell of 64 atoms whose images lie 10.8 Å apart. There, at one mean-value k-point, away from Γ, VASP relaxed 15 defect structures with PBEsol, and then, with r²SCAN, the best at each charge that the defect held. A relaxation stops, often at its first step in the second functional, once it is predicted to gain under 4 meV more in the first or 8 meV in the second, and that gain is counted. One that runs out of steps may have up to 50 meV left. The size correction (after Kumagai and Oba) uses a static permittivity of 34 to 53 by axis. Of two sites it is on the one that is lowest at a charge of 0, by 0.13 eV in PBEsol. Its other charges were started only there, and on another site its levels may differ.", "Aligned by the mean electrostatic potential, HSE06's valence-band top lies 0.29 eV below r²SCAN's, and its conduction-band bottom 0.10 eV above r²SCAN's, whose gap is 0.27 eV with the supercell's settings. Unless it is said below, a deep level stays put while those edges move, so its depth changes by that edge's shift.", "The defect is neutral at every Fermi level, with no level in the gap.", "At a charge of 0, it has 2 Fe at 2.34 Å and 8 Al at 2.79 to 2.88 Å, where Al had 2 Fe at 2.36 Å and 8 Al at 2.79 to 2.87 Å.", "These energies put the crystal 19 meV per atom above its competing phases of other formulas, which is within the functional's error, so it is taken as level with them, which narrows the chemical potentials' range or fixes them."], "on_the_method": {"known_error": "This sort of defect wasn't checked systematically, but donors' levels deeper than 0.1 eV were 0.4 eV from measured ones on average, and anion vacancies' 0.6 eV; formation energies were 0.5 eV off for Schottky and Frenkel pairs, nearly all in halides, and a like calculation of neutral oxygen vacancies was 0.8 eV off."}}, "run_times": {"this_property": ["Our DFT code, r²SCAN single point (16 atoms, 36 k-points): 6 s on 4 vCPUs (Intel Xeon Platinum 8488C).", "Our DFT code, HSE06 single point with band energies (16 atoms, 54 k-points, bands at 3 k-points): 60 s on 16 vCPUs (Intel Xeon).", "Our DFT code, r²SCAN single point with band energies (16 atoms, 5×5×5 k-mesh, bands at 4 k-points): 8 s on 4 vCPUs (Intel Xeon 6975P-C).", "Our DFT code, r²SCAN DFPT Γ-point phonons, permittivity and Born charges with their ground state (16 atoms, 5×5×5 k-mesh, further k-points of its own for the field's response): 42 s on 16 vCPUs (AMD EPYC).", "pydefect, finite-size charge corrections, 11 runs: 2 to 4 s each on 4 vCPUs (Intel Xeon), summing to 35 s.", "Its runs, timed or not, include those on the perfect crystal, and any on an element, but not those behind its hull of competing phases."]}}